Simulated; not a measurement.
{"formula": "Y5ScAg4", "space_group": "P4/mmm", "property": "orbital make-up of the electronic states", "method": {"name": "r²SCAN, with Löwdin's projections of the states", "program": "our DFT code", "known_error": "In our tests on 61 crystals, our DFT code and VASP agreed within 0.05 eV on a centre and 1 point on a share nine times in ten, but another choice of orbitals often changes a share by 10 to 60% of itself, and typically moves a centre by 0.1 eV, or by 0.3 for an early metal's d and 0.7 for a metal's p."}, "notes": ["Our DFT code projects the states on free atoms' orbitals, made orthogonal by Löwdin's method, and our own script averages over energy, so counts and shares are approximate.", "The remaining notes are on the crystal's structure and ground state.", "r²SCAN can give a metal moments that are too large, or that the real one lacks, and can choose the wrong order."], "structure": {"cell": {"a": 3.596, "c": 19.387}, "sites": [["Y", "1a", 0, 0, 0], ["Y", "2g", 0, 0, 0.1889], ["Y", "2g", 0, 0, 0.3781], ["Sc", "1d", 0.5, 0.5, 0.5], ["Ag", "2h", 0.5, 0.5, 0.0936], ["Ag", "2h", 0.5, 0.5, 0.2852]], "relaxed_in": "r²SCAN", "starting_structure": "a calculated one from the Alexandria database"}, "values": {"filled_shells": null, "shares_at_the_fermi_level_percent": null}, "ground_state": {"method": "r²SCAN", "program": "our DFT code", "energy_above_hull_meV_per_atom": 24, "magnetic_order": "antiferromagnetic"}, "notes_on_the_results": {"notes": ["A run for this analysis departs from the ground state's: a moment differs by 0.73 μB. So one of the two isn't converged, or they are in different states. For that reason its figures, which follow, don't count as the crystal's values. Filled states per atom, of the shells that this analysis covers, with their centre, and in brackets their mean energies around the 10% and the 90% mark: Y 4d, 2.2 electrons at −1.61 eV (−4.93 to −0.21); Sc 3d, 1.7 electrons at −0.54 eV (−1.66 to −0.07); Ag 4d, 9.7 electrons at −5.24 eV (−5.56 to −4.77). Energies are from the Fermi level, and states are counted down to −12 eV, or −17 for Y 4d and Sc 3d. A shell may have gaps between its marks, and a little weight in a distant band can pull either one far out. The d shells of Y and Sc are wide enough to take in part of their neighbours' states, so their counts can be too high.", "A run for this analysis departs from the ground state's: a moment differs by 0.73 μB. So one of the two isn't converged, or they are in different states. For that reason its figures, which follow, don't count as the crystal's values. States at the Fermi level, per eV and per atom of each element: Y 4d 0.785, Sc 3d 1.641 and Ag 4d 0.043. So the states there are 55% Y 4d, 23% Sc 3d, 2% Ag 4d and 20% in other orbitals. The d shells of Y and Sc are wide enough to take in part of their neighbours' states, so their shares can be too high. All the states, of both spins, per eV and atom: 0.721 at the Fermi level. Below it they average 0.940 over 0.3 eV and 0.724 over 1.5 eV, and above it 0.823 and 0.955. Within 1.5 eV of the Fermi level, and averaged over about 0.1 eV, that density is highest (1.90) at +0.60 eV, and stays above half of that from +0.28 to +0.78 eV. It is lowest (0.41) at the lower end of that range."]}, "run_times": {"this_property": ["Our DFT code, r²SCAN single point with density of states, 4 runs (20 atoms, 972-point k-mesh for the density of states, spin-polarised): from 2.7 min (300 k-points) to 4.5 min (675 k-points) on 16 vCPUs (AMD EPYC), summing to 13 min."]}}